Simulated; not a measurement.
{"formula": "SrNi3Ge2", "space_group": "P6_3/mmc", "property": "electron–phonon coupling and superconductivity", "method": {"name": "Harmonic phonons and their coupling to the electrons by linear response in r²SCAN, without spin–orbit coupling, and then the isotropic Eliashberg equations, with an assumed μ* of 0.13, the conventional value (arXiv:cond-mat/9604124), which we take at the phonons' root mean square energy", "program": "dft", "known_error": "In our tests on 39 superconductors it gave 0.3 to 5.5 times the measured transition temperature, and typically 1.3 times, on 20 its λ was typically 1.5 times the value inferred from experiment, and a few metals that hardly superconduct, or don't, got transitions of up to 12 K."}, "notes": ["The mesh of phonons stands for a supercell 12 Å wide. The electrons' smearing of 0.4 eV, with which the phonons were calculated, can hide a weak charge-density wave. For the sums over the Fermi surface, the phonons and their coupling were interpolated onto a much denser mesh.", "A transition temperature of zero means that none was found down to 0.1 K."], "caution": "Some of these results are doubtful; see the notes after them.", "values": {"electron_phonon_coupling_lambda": 0.25, "lambda_by_the_element_that_moves": {"Sr": 0.04, "Ni": 0.12, "Ge": 0.09}, "three_lowest_branches_share_of_lambda_percent": 23, "most_strongly_coupled_share_of_the_zone_that_gives_half_of_lambda_percent": 43, "superconducting_temperature_K": 0.0, "superconducting_temperature_at_other_mu_star_K": {"0.10": 0, "0.16": 0}, "superconducting_temperature_anisotropic_K": 0.0, "sommerfeld_coefficient_with_phonon_enhancement_mJ_per_K2_per_mol_of_formula_units": 7.6, "states_of_both_spins_at_fermi_level_per_eV_per_atom": 0.43, "plasma_energy_eV": 4.9, "root_mean_square_fermi_speed_1e6_m_per_s": 0.59, "coupling_weighted_logarithmic_mean_phonon_energy_meV": 13, "coupling_weighted_root_mean_square_phonon_energy_meV": 17, "lambda_times_mean_square_phonon_energy_meV2": 71, "phonon_energy_below_which_half_of_lambda_lies_meV": 13, "highest_phonon_energy_meV": 35}, "structure": {"cell": {"a": 4.019, "c": 14.213}, "sites": [["Sr", "2b", 0, 0, 0.25], ["Ni", "2a", 0, 0, 0], ["Ni", "4f", "1/3", "2/3", 0.0716], ["Ge", "4f", "1/3", "2/3", 0.5945]], "relaxed_in": "r²SCAN", "starting_structure": "a calculated one from the Materials Project"}, "ground_state": {"method": "r²SCAN", "program": "dft", "energy_above_hull_meV_per_atom": 4, "magnetic_order": "none"}, "notes_on_the_results": {"notes": ["With an eighth of the points on the mesh for the Fermi surface, λ comes out 2% higher. The full mesh's density of states is within 3% of the converged one. The phonons' own mesh wasn't refined. The phonons were calculated directly at none of the wavevectors that would double the primitive cell, so an instability there could be missed."]}, "run_times": {"this_property": ["r²SCAN single point, 2 runs (12 atoms): 5 s (72 k-points) and 32 s (576 k-points) on 4 vCPUs (Intel Xeon).", "r²SCAN relaxation (12 atoms, 243 k-points, 3 steps): 5 s on 16 vCPUs (Intel Xeon 6975P-C).", "r²SCAN DFPT electron–phonon coupling with its ground state, Boltzmann resistivity and Eliashberg equations (12 atoms, 243 k-points, 9-point q-mesh, 4,608-point fine k- and q-mesh): 41 min on 60 vCPUs (Intel Xeon).", "Together these used 41 vCPU-hours."]}}